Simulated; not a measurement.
{"formula": "EuIr2", "space_group": "Fd-3m", "property": "relaxed structure and formation energy", "method": {"name": "r²SCAN", "program": "our DFT code", "known_error": "On alloys and other crystals with few anions or none in our tests, it missed measured formation enthalpies by 0.05 eV per atom and volumes by 1.5% on average. Its competing phases and elements may have used one too. Put on one zero, their energies agreed within 0.13 meV per atom in nine of ten, but about one magnetic run in fifty ended in another state."}, "notes": ["A learned potential took the relaxation's first steps, and DFT finished it. No distortion of lower symmetry was looked for, except any that an order of spins or orbitals brings, so the crystal may be unstable against one.", "The values with spin–orbit coupling rest on a further run, with no atom moved and the spins started along c. All the others leave it out. In our tests on six compounds, our DFT code and VASP differed by 0.01 eV per atom on average in the coupling's effect on the formation energy.", "The hull is built from a list of measured and predicted phases of these elements, in the same method. Most of those were relaxed by a learned potential and then loosely by DFT, which in a few left the potential's cell as it was.", "In our tests the cohesive energies of 22 transition metals missed by 0.4 eV per atom on average, and a compound carries its elements' errors in proportion.", "The states at the Fermi level are averaged over about 0.1 eV.", "The formation energy is relative to distorted bcc Eu (antiferromagnetic in r²SCAN) and fcc Ir.", "Our list of phases has no other structure of this formula, so none was compared.", "r²SCAN puts Eu's filled 4f levels too high, which narrows the gap of a compound of divalent Eu or closes it, and its volume can be 5% too small. It also binds trivalent Eu too weakly, by about 0.6 eV for each Eu atom beyond its usual error, in our test against measurement.", "r²SCAN can give a metal moments that are too large, or that the real one lacks, and can choose the wrong order."], "values": {"formation_energy_eV_per_atom": -0.584, "energy_above_hull_meV_per_atom": 0, "cohesive_energy_eV_per_atom": 6.06, "band_gap_eV": 0.0, "states_at_fermi_level_per_eV_per_atom": 1.42, "unenhanced_sommerfeld_coefficient_mJ_per_K2_per_mol_of_atoms": 3.35, "density_g_per_cm3": 16.13, "volume_Å3_per_atom": 18.4, "magnetic_order": "ferromagnetic", "kind_of_order_is_decided_in_this_method": true, "net_moment_μB_per_formula_unit": 6.17, "formation_energy_with_spin_orbit_eV_per_atom": -0.607, "band_gap_with_spin_orbit_eV": 0.0, "states_at_fermi_level_with_spin_orbit_per_eV_per_atom": 1.54, "dimensions_of_bonding": 3, "is_polar": false, "nearest_neighbours_Å": {"Ir–Ir": 2.69, "Eu–Ir": 3.16}, "neighbours": {"Eu": "12 Ir at 3.16 Å and 4 Eu at 3.30 Å", "Ir": "6 Ir at 2.69 Å and 6 Eu at 3.16 Å [icosahedron]"}, "lowest_mixture_of_other_formulas": [{"formula": "EuIr3", "space_group": "P6_3/mmc", "share_of_atoms": 0.821, "formation_energy_eV_per_atom": -0.402, "structure_is_by_analogy": true}, {"formula": "Eu5Ir2", "space_group": "C2/c", "share_of_atoms": 0.179, "formation_energy_eV_per_atom": -0.417, "structure_is_by_analogy": true}], "energy_above_that_mixture_meV_per_atom": -180}, "measured": ["Measured: band gap 0 eV (a metal, no gap)."], "structure": {"origin_choice": 2, "cell": {"a": 7.616}, "sites": [["Eu", "8a", 0.125, 0.125, 0.125], ["Ir", "16d", 0.5, 0.5, 0.5]], "relaxed_in": "r²SCAN", "before_relaxation": {"source": "a calculated one from the Materials Project", "space_group": "Fd-3m", "origin_choice": 2, "cell": {"a": 7.634}, "sites": [["Eu", "8a", 0.125, 0.125, 0.125], ["Ir", "16d", 0.5, 0.5, 0.5]]}}, "notes_on_the_results": {"notes": ["The relaxed crystal is itself among the listed phases, one from the Materials Project, and the Materials Project or the COD lists a sample in its space group."]}, "run_times": {"relaxation_and_ground_state": ["Our DFT code, r²SCAN single point, 4 runs (6 atoms, spin-polarised): from 17 s (5×5×5 k-mesh) to 39 s (432 k-points, light settings) on 4 vCPUs, summing to 1.9 min.", "Our DFT code, r²SCAN relaxation (6 atoms, 7×7×7 k-mesh, spin-polarised, 4 steps): 10 s on 4 vCPUs (AMD EPYC).", "Our DFT code, r²SCAN single point, 6 runs (6 atoms, spin-polarised): from 8 s to 40 s (both of those: 432 k-points, light settings) on 4 vCPUs (AMD EPYC), summing to 89 s.", "Our DFT code, r²SCAN single point, 5 runs (12 atoms, spin-polarised): from 10 s (256 k-points, light settings) to 35 s (512 k-points) on 16 vCPUs (AMD EPYC), summing to 88 s.", "Our DFT code, r²SCAN single point with band energies (6 atoms, 1,024 k-points, bands at 72 k-points, spin-polarised): 19 s on 4 vCPUs (AMD EPYC).", "Our DFT code, r²SCAN single point with density of states (6 atoms, 6×6×6 k-mesh, 12×12×12 k-mesh for the density of states, spin-polarised): 13 s on 4 vCPUs (AMD EPYC).", "Our DFT code, r²SCAN+SOC single point with density of states (6 atoms, 6×6×6 k-mesh, 12×12×12 k-mesh for the density of states): 72 s on 16 vCPUs (AMD EPYC).", "Together these used 59 vCPU-minutes."]}}